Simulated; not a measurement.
{"formula": "ZrPtSi", "space_group": "Pnma", "property": "Seebeck coefficient against doping and temperature", "of": {"carriers": "electrons"}, "method": {"name": "Boltzmann equation at a constant relaxation time, on HSE06's bands with spin–orbit coupling, as our own script fitted them to its levels and r²SCAN's", "program": "The DFT code and BoltzTraP2 26.3.1", "known_error": "In our tests on five undoped semimetals at 300 K, it had the wrong sign in two, and missed the measured coefficients by 8 to 79 μV/K, while it gave another, Fe₂VAl, a false gap of about 1 eV. In later tests with the DFT code on ScAs and WSi₂, whose bands overlap by over 1 eV, it had the right signs, and missed their small coefficients by up to 7 μV/K. Our only test on a doped crystal whose bands overlap by over 0.1 eV in r²SCAN was Cu₃SbSe₄, which is really a semiconductor, and there it missed measured coefficients by up to 370 μV/K."}, "notes": ["BoltzTraP2 interpolated the bands from 678 k-points that symmetry leaves distinct, and misses further points near the edges by about 5 meV.", "Each mass is that of one parabolic band with as many electrons and the same conductivity or Seebeck coefficient. Those are of the electrons alone, and count the undoped crystal's own among them.", "The values without an axis are for grains of all orientations side by side.", "While one sign of carrier conducts, the coefficient depends on how the relaxation time changes with energy, and not on its length. The second set of values has scattering in proportion to the density of states, which in doped crystals missed measurements by more, nearly always falling short, and sometimes had the wrong sign. Among undoped semimetals it had the measured sign in CoSi, NbP, NbAs, TaAs and ScAs, but on r²SCAN's bands not in Fe₂VAl.", "Doping only moves the Fermi level in the static crystal's bands, which is crude at 10²¹ per cm³. Phonon drag and polarons are left out, and whether the crystal can be so doped or so heated isn't calculated."], "caution": "Some of these results are doubtful; see the notes after them.", "structure": {"cell": {"a": 6.629, "b": 3.912, "c": 7.567}, "sites": [["Zr", "4c", 0.024, 0.25, 0.1781], ["Pt", "4c", 0.1453, 0.25, 0.5647], ["Si", "4c", 0.2641, 0.25, 0.8785]], "relaxed_in": "r²SCAN", "starting_structure": "a measured one from the Crystallography Open Database"}, "values": {"net_doping_per_cm3": [1e+18, 1e+19, 1e+20, 1e+21], "seebeck_coefficient_microvolt_per_K": {"300 K": [-20, -22, -32, -21], "600 K": [-19, -20, -34, -42], "900 K": [-21, -22, -32, -60]}, "seebeck_coefficient_with_scattering_by_density_of_states_microvolt_per_K": {"300 K": [-27, -28, -30, 3], "600 K": [-46, -45, -43, 4], "900 K": [-48, -48, -45, -1]}, "seebeck_coefficient_by_axis_microvolt_per_K": {"a": {"300 K": [24, 22, 13, -43], "600 K": [53, 52, 37, -72], "900 K": [49, 48, 35, -82]}, "b": {"300 K": [-26, -27, -32, -18], "600 K": [-36, -37, -45, -36], "900 K": [-36, -37, -44, -50]}, "c": {"300 K": [-50, -52, -61, -16], "600 K": [-43, -45, -58, -37], "900 K": [-44, -45, -54, -62]}}, "conductivity_over_relaxation_time_1e18_per_ohm_m_s": {"300 K": [20, 20, 22, 56], "600 K": [25, 25, 26, 54], "900 K": [31, 31, 32, 52]}, "conductivity_over_relaxation_time_by_axis_1e18_per_ohm_m_s": {"a": {"300 K": [14, 14, 13, 23], "600 K": [16, 16, 15, 23], "900 K": [19, 19, 19, 24]}, "b": {"300 K": [30, 31, 35, 85], "600 K": [36, 36, 39, 81], "900 K": [44, 44, 46, 76]}, "c": {"300 K": [15, 15, 20, 60], "600 K": [22, 22, 25, 57], "900 K": [29, 29, 31, 54]}}, "undoped_seebeck_coefficient_microvolt_per_K": {"300 K": -20, "600 K": -19, "900 K": -21}, "undoped_seebeck_coefficient_with_scattering_by_density_of_states_microvolt_per_K": {"300 K": -27, "600 K": -46, "900 K": -48}, "undoped_seebeck_coefficient_by_axis_microvolt_per_K": {"a": {"300 K": 24, "600 K": 54, "900 K": 50}, "b": {"300 K": -26, "600 K": -36, "900 K": -36}, "c": {"300 K": -50, "600 K": -43, "900 K": -44}}, "undoped_conductivity_over_relaxation_time_1e18_per_ohm_m_s": {"300 K": 20, "600 K": 25, "900 K": 31}, "undoped_conductivity_over_relaxation_time_by_axis_1e18_per_ohm_m_s": {"a": {"300 K": 14, "600 K": 16, "900 K": 19}, "b": {"300 K": 30, "600 K": 36, "900 K": 44}, "c": {"300 K": 15, "600 K": 22, "900 K": 29}}, "undoped_carriers_of_each_sign_per_cm3": {"300 K": 1.1e+20, "600 K": 1.7e+20, "900 K": 2.7e+20}, "fermi_level_above_the_conduction_band_bottom_eV": {"300 K": [0.13, 0.14, 0.16, 0.4], "600 K": [0.14, 0.15, 0.17, 0.39], "900 K": [0.16, 0.16, 0.18, 0.36]}, "conductivity_mass_in_electron_masses": {"300 K": [0.27, 0.27, 0.29, 0.5], "600 K": [0.31, 0.31, 0.33, 0.53], "900 K": [0.39, 0.39, 0.4, 0.58]}, "seebeck_mass_in_electron_masses": {"300 K": [0.65, 0.66, 0.71, 0.69], "600 K": [0.69, 0.69, 0.7, 0.74], "900 K": [0.74, 0.74, 0.74, 0.83]}, "highest_power_factor_over_relaxation_time_1e10_W_per_m_K2_s": {"300 K": 3.1, "600 K": 9.8, "900 K": 18}, "doping_at_that_power_factor_per_cm3": {"300 K": 2e+20, "600 K": 7e+20, "900 K": 1e+21}, "seebeck_coefficient_at_that_power_factor_microvolt_per_K": {"300 K": -33, "600 K": -47, "900 K": -60}, "overlap_of_these_bands_eV": 0.3}, "ground_state": {"method": "r²SCAN", "program": "dft", "energy_above_hull_meV_per_atom": 0, "magnetic_order": "none"}, "notes_on_the_results": {"notes": ["The bands are r²SCAN's, corrected by a fit to HSE06's own levels at 54 k-points. Near the edges the fit misses a point that is left out of it by about 11 meV, on average.", "The bands have an overlap of 0.30 eV, against an overlap of 0.28 eV in r²SCAN with spin–orbit coupling. A narrow gap or an overlap can change much with the method, and these results with it.", "Within 0.3 eV of their bottom, the conduction bands have minima at the zone-boundary point k = (0.5, 0, 0.5) (one valley, shared by 2 bands). Here k is in the reciprocal axes of the conventional cell. Valleys with a barrier of under 15 meV between them count as one.", "If the real crystal has a gap, even HSE06 may leave it too narrow or closed, since the structure was relaxed without one, which can move the bonds that set it.", "The undoped crystal's own electrons and holes change the coefficient by 10 μV/K or more up to 10²⁰ per cm³ at 300 K, up to 10²⁰ at 600 K and up to 10²¹ at 900 K, and the second set's often at heavier doping and lower temperature too. Those values hang on the overlap, and on giving electrons and holes the same relaxation time.", "The undoped values hang on the overlap, and the coefficient above all on the assumption that electrons and holes have the same relaxation time.", "The highest power factor is sought among the dopings of 10¹⁷ to 10²¹ per cm³ that give the coefficient the carriers' own sign, and leave the Fermi level within 0.5 eV of the overlap. At 900 K it is still rising at one of those limits. At 300, 600 and 900 K its coefficient is under 100 μV/K in size, so the carriers' own conduction of heat would leave a poor thermoelectric."]}, "run_times": {"this_property": ["r²SCAN+SOC single point with band energies, 12 runs (12 atoms, 270 k-points): from 22 s (bands at 6 k-points) to 2.1 min (bands at 84 k-points) on 16 vCPUs (AMD EPYC), summing to 8.4 min.", "Gaussian-process model of a hybrid's correction to the bands, 4 runs: 3 s each on 4 vCPUs (Intel Xeon), summing to 12 s.", "HSE06+SOC single point with band energies, 6 runs (12 atoms, 45 k-points, light settings): from 4.8 min (bands at 6 k-points) to 9.0 min (bands at 9 k-points) on 16 vCPUs (AMD EPYC), summing to 39 min.", "BoltzTraP2, band interpolation and Boltzmann transport (12 atoms, 10 bands, 678 irreducible k-points): 27 s on 4 vCPUs (Intel Xeon).", "BoltzTraP2, band interpolation and search for valleys (12 atoms, 10 bands, 678 irreducible k-points): 20 s on 4 vCPUs (Intel Xeon).", "Together these used 13 vCPU-hours."]}}